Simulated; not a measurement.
{"formula": "Sc2Rh12P7", "space_group": "P-6", "property": "electric field gradients and quadrupole couplings", "method": {"name": "r²SCAN", "program": "dft", "known_error": "In our tests on 74 crystals, 83 quadrupole couplings of various elements lay typically 10% from the measured ones, and within 25% four times in five, though small ones can be far off."}, "notes": ["The gradients are for atoms at rest. Vzz is the tensor's principal value of largest size. A coupling is the size of eQVzz/h, for the isotope's tabulated quadrupole moment Q (Stone, IAEA, INDC(NDS)-0833, 2021). A site's number counts its element's sites in the structure's order."], "caution": "Some of these results are doubtful; see the notes after them.", "structure": {"cell": {"a": 9.546, "c": 3.744}, "sites": [["Sc", "1a", 0, 0, 0], ["Sc", "1d", "1/3", "2/3", 0.5], ["Rh", "3j", 0.1213, 0.4054, 0], ["Rh", "3j", 0.3974, 0.219, 0], ["Rh", "3k", 0.0481, 0.7896, 0.5], ["Rh", "3k", 0.5176, 0.0695, 0.5], ["P", "1e", "2/3", "1/3", 0], ["P", "3j", 0.0761, 0.619, 0], ["P", "3k", 0.2601, 0.0459, 0.5]], "relaxed_in": "r²SCAN", "starting_structure": "a guess, made by putting other elements into another crystal's structure, and relaxing or resizing it with learned potentials"}, "values": {"sites": {"Sc1": {"Vzz_1e21_V_per_m2": -0.05, "asymmetry": 0.0, "Vzz_axis": "along c", "isotope": "45Sc", "quadrupole_coupling_size_MHz": 0.289, "highest_NQR_line_MHz": 0.062}, "Sc2": {"Vzz_1e21_V_per_m2": -0.54, "asymmetry": 0.0, "Vzz_axis": "along c", "isotope": "45Sc", "quadrupole_coupling_size_MHz": 2.86, "highest_NQR_line_MHz": 0.612}, "Rh1": {"Vzz_1e21_V_per_m2": -3.37, "asymmetry": 0.47}, "Rh2": {"Vzz_1e21_V_per_m2": 1.67, "asymmetry": 0.44}, "Rh3": {"Vzz_1e21_V_per_m2": -3.74, "asymmetry": 0.76}, "Rh4": {"Vzz_1e21_V_per_m2": -2.0, "asymmetry": 0.74}, "P1": {"Vzz_1e21_V_per_m2": 6.4, "asymmetry": 0.0}, "P2": {"Vzz_1e21_V_per_m2": 2.55, "asymmetry": 0.97}, "P3": {"Vzz_1e21_V_per_m2": -2.53, "asymmetry": 0.89}}}, "ground_state": {"method": "r²SCAN", "program": "dft", "energy_above_hull_meV_per_atom": 38, "magnetic_order": "none"}, "notes_on_the_results": {"notes": ["At Rh1, Rh2, Rh3, Rh4, P1, P2 and P3, a coarser mesh of k-points may change the gradient by up to a quarter, or by 0.04 × 10²¹ V/m² where it is small.", "Where the asymmetry is near 1, Vzz's sign and axis say little."]}, "run_times": {"this_property": ["r²SCAN single point with electric field gradients, 2 runs (21 atoms): 15 s (351 k-points) and 24 s (833 k-points) on 16 vCPUs (AMD EPYC)."]}}